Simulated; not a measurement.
{"material": "amorphous Zr₄₃Hf₃₇Mg₂₀ oxynitride with 7% N", "family": "amorphous high-κ oxides", "design": {"base": "Zr", "second": "Mg", "second_percent": 20, "third": "Hf", "third_percent": 37, "fourth": null, "fourth_percent": 0, "nitrogen": 7}, "nominal_atomic_percent": {"Hf": 13.51, "Mg": 7.3, "N": 4.44, "O": 59.05, "Zr": 15.7}, "method": "One cell of this glass, which learned potentials quenched from the melt and DFT then relaxed. One cell's values scatter about the glass's. Springs kept the hot anions from pairing. So fast a quench leaves more disorder than a real glass has, and the composition may really crystallise or unmix. VASP then calculated the cells in r²SCAN+rVV10 at one k-point, without spin. A cell counts as relaxed if no force is over 0.15 eV/Å. A learned potential proposes how the ions follow a strain or a field, and directions in which it slides are pinned. That can leave one cell's modulus a fifth too high. The moduli are Voigt's averages, an upper bound. Neighbours are counted within 1.32 times the cation's usual distance to its three nearest anions, and their means are over the cations. The mean bond length averages each kind of bond's median. The formation energy is from the elements' crystals and molecules, whose runs had their own cutoff and k-meshes, with no correction. The electrons' responses are plain r²SCAN's. The spectrum is of independent electrons on a finer mesh, with the empty bands raised by HSE06's shift. Tauc's line is fitted where α is 30,000 to 200,000 per cm, and no gap is given where it ends well below the cells' lowest transitions. The index is at 633 nm, from ε∞ in a finite field, with that spectrum's dispersion.", "check_against_measurements": {"summary": "Against measurements on dense films and bulk glasses of oxides and oxynitrides, this method's mean error, and its root-mean-square error in a change, were: density 1% low and 5% (45 cases); Young's modulus 18% low and 21% (29 cases); index 1% high and 3% (34 cases); dielectric constant κ 3% low and 37% (76 cases); Tauc gap 13% low and 23% (31 cases, and 1 with no value). Over amorphous materials of all sorts, they were 1% high and 2% for 50 bond lengths, and 1% high and 13% for 53 coordination numbers. No formation energy or thermal conductivity was compared.", "properties": {"density": {"bar": "met", "least_change_taken_as_resolved": "12%"}, "Young's modulus": {"bar": "missed, with an error in a change of 21% (23% among films), against a bar of 11% and 64% for predicting no change", "least_change_taken_as_resolved": "26%"}, "refractive index": {"bar": "missed, with an error in a change of 4.1% among films, against a bar of 3.5% and 19% for predicting no change", "least_change_taken_as_resolved": "7%"}, "dielectric constant κ": {"bar": "missed, with an error in a change of 37% (45% among films), against a bar of 15% and 90% for predicting no change", "least_change_taken_as_resolved": "57%"}, "Tauc gap": {"bar": "missed, with an error in a change of 23%, against a bar of 9% and 39% for predicting no change", "least_change_taken_as_resolved": "26%"}, "mean bond length": {"bar": "missed, with an error in a change of 2.7% among films, against a bar of 2% and 22% for predicting no change", "least_change_taken_as_resolved": "4%"}, "mean coordination number": {"bar": "missed, with an error in a change of 13% (15% among films), against a bar of 10% and 69% for predicting no change", "least_change_taken_as_resolved": "17%"}}}, "known_limit": "In the comparison with measurements, five of nine films with much La or Zr had a calculated κ of 1.6 to 1.8 times the measured one, though two of LaLuO₃ had a third too little. So a rise in κ that comes from adding either may not be real.", "atoms_in_the_cell": {"Hf": 14, "Mg": 7, "N": 6, "O": 58, "Zr": 16}, "density_g_per_cm3": 6.981, "youngs_modulus_gpa": 142.253, "mean_coordination": 6.135, "mean_bond_length_angstrom": 2.119, "formation_energy_ev_per_atom": -3.388, "bulk_modulus_gpa": 108.456, "shear_modulus_gpa": 55.507, "failures": [], "structure_from_the_learned_potential": {"cubic_cell_side_angstrom": 10.704, "positions_angstrom": {"Hf": [[2.906, 0.614, 9.84], [0.46, 4.499, 2.846], [7.929, 9.912, 1.166], [4.961, 7.488, 6.471], [0.21, 9.097, 9.856], [7.12, 6.819, 8.695], [1.861, 3.324, 8.396], [2.281, 9.012, 5.043], [7.272, 1.863, 5.96], [7.125, 7.148, 3.371], [7.885, 5.394, 6.032], [5.997, 4.341, 2.77], [3.918, 8.555, 9.568], [0.212, 1.544, 1.26]], "Mg": [[2.963, 1.88, 3.557], [9.097, 6.946, 1.027], [6.433, 10.441, 8.441], [0.884, 0.328, 7.496], [1.87, 6.567, 7.472], [10.014, 5.623, 8.713], [5.553, 10.084, 3.485]], "N": [[0.682, 8.991, 3.628], [7.338, 5.693, 1.788], [4.294, 2.409, 9.902], [9.389, 0.262, 2.35], [10.432, 5.366, 1.035], [6.112, 5.849, 7.119]], "O": [[9.285, 1.845, 0.098], [3.771, 9.189, 6.398], [9.608, 3.132, 2.317], [8.05, 0.698, 7.46], [2.593, 1.365, 7.875], [8.763, 6.431, 7.499], [4.099, 4.294, 3.732], [9.667, 5.119, 4.8], [7.041, 2.774, 9.55], [8.442, 3.512, 6.709], [4.535, 10.405, 8.891], [8.449, 6.038, 10.039], [0.811, 4.773, 7.318], [1.588, 2.206, 10.221], [9.573, 9.468, 5.49], [6.682, 2.86, 4.185], [6.506, 5.411, 4.506], [5.102, 6.545, 2.738], [7.107, 3.017, 1.527], [1.006, 8.14, 0.885], [3.69, 6.231, 5.486], [7.007, 0.128, 10.314], [3.533, 7.143, 0.307], [3.548, 9.951, 0.582], [3.646, 2.405, 5.407], [10.201, 10.659, 8.816], [4.828, 4.571, 1.065], [0.154, 2.223, 7.515], [5.898, 8.015, 9.975], [9.298, 1.84, 4.875], [2.056, 9.564, 8.943], [7.328, 0.223, 4.535], [5.98, 8.472, 4.792], [5.828, 0.401, 6.53], [3.686, 7.241, 8.083], [6.622, 8.656, 2.053], [3.174, 8.274, 3.301], [2.259, 4.695, 9.867], [2.34, 5.223, 1.864], [4.201, 2.047, 1.837], [9.059, 7.627, 2.863], [5.925, 5.451, 9.699], [6.675, 8.599, 7.521], [3.796, 0.043, 4.25], [3.566, 4.128, 7.567], [1.137, 7.726, 6.055], [1.518, 2.957, 1.952], [1.459, 0.062, 5.674], [1.117, 6.208, 3.799], [9.681, 3.818, 9.341], [1.072, 3.263, 4.463], [5.87, 3.062, 6.868], [8.187, 7.368, 5.201], [0.649, 7.087, 9.155], [1.418, 0.647, 2.834], [1.022, 10.599, 0.379], [9.088, 8.705, 0.031], [6.575, 0.582, 2.111]], "Zr": [[9.15, 1.878, 8.807], [3.151, 3.449, 0.779], [5.516, 6.537, 0.708], [10.289, 7.48, 4.556], [3.212, 6.209, 3.448], [5.918, 1.701, 0.433], [10.456, 3.49, 5.855], [8.724, 4.161, 0.454], [5.41, 3.766, 8.752], [1.469, 6.235, 0.256], [2.014, 9.503, 2.0], [10.538, 0.063, 4.182], [3.885, 0.601, 6.304], [4.539, 4.183, 5.745], [8.086, 1.785, 3.022], [7.605, 9.378, 5.832]]}}, "structure_relaxed_by_dft": {"cubic_cell_side_angstrom": 10.693, "positions_angstrom": {"Hf": [[2.899, 0.625, 9.827], [0.465, 4.492, 2.847], [7.91, 9.893, 1.164], [4.965, 7.48, 6.478], [0.21, 9.096, 9.845], [7.132, 6.812, 8.703], [1.856, 3.324, 8.394], [2.29, 8.998, 5.037], [7.262, 1.851, 5.939], [7.116, 7.136, 3.381], [7.867, 5.381, 6.036], [5.981, 4.321, 2.76], [3.926, 8.569, 9.568], [0.206, 1.556, 1.249]], "Mg": [[2.975, 1.845, 3.552], [9.115, 6.955, 1.041], [6.433, 10.448, 8.417], [0.861, 0.335, 7.479], [1.869, 6.569, 7.476], [10.013, 5.626, 8.688], [5.551, 10.066, 3.477]], "N": [[0.69, 8.984, 3.631], [7.338, 5.686, 1.778], [4.278, 2.429, 9.878], [9.38, 0.268, 2.328], [10.437, 5.358, 1.046], [6.095, 5.808, 7.145]], "O": [[9.27, 1.882, 0.095], [3.771, 9.175, 6.402], [9.605, 3.134, 2.323], [8.056, 0.667, 7.422], [2.573, 1.357, 7.868], [8.754, 6.427, 7.487], [4.083, 4.282, 3.713], [9.651, 5.123, 4.812], [7.011, 2.741, 9.492], [8.422, 3.489, 6.705], [4.538, 10.42, 8.871], [8.481, 6.061, 10.036], [0.805, 4.775, 7.324], [1.579, 2.205, 10.22], [9.567, 9.451, 5.491], [6.659, 2.839, 4.172], [6.496, 5.379, 4.504], [5.11, 6.52, 2.749], [7.098, 3.017, 1.503], [0.983, 8.132, 0.888], [3.704, 6.23, 5.473], [7.02, 0.124, 10.286], [3.52, 7.161, 0.318], [3.556, 9.969, 0.577], [3.665, 2.378, 5.386], [10.191, 10.664, 8.825], [4.811, 4.585, 1.068], [0.148, 2.221, 7.51], [5.897, 8.014, 9.976], [9.273, 1.841, 4.862], [2.061, 9.542, 8.947], [7.324, 0.212, 4.509], [5.964, 8.462, 4.799], [5.83, 0.383, 6.504], [3.689, 7.24, 8.088], [6.604, 8.648, 2.071], [3.173, 8.263, 3.283], [2.255, 4.69, 9.856], [2.33, 5.221, 1.864], [4.21, 2.05, 1.842], [9.05, 7.626, 2.873], [5.978, 5.435, 9.727], [6.65, 8.579, 7.52], [3.784, 0.014, 4.247], [3.547, 4.112, 7.539], [1.138, 7.718, 6.056], [1.521, 2.95, 1.96], [1.469, 0.063, 5.665], [1.118, 6.206, 3.803], [9.655, 3.831, 9.314], [1.065, 3.256, 4.472], [5.857, 3.04, 6.85], [8.161, 7.348, 5.209], [0.658, 7.08, 9.148], [1.404, 0.657, 2.831], [1.013, 10.587, 0.385], [9.08, 8.705, 0.029], [6.568, 0.581, 2.093]], "Zr": [[9.111, 1.895, 8.791], [3.151, 3.448, 0.795], [5.524, 6.533, 0.719], [10.269, 7.458, 4.579], [3.21, 6.207, 3.44], [5.914, 1.692, 0.404], [10.439, 3.484, 5.865], [8.721, 4.183, 0.461], [5.403, 3.794, 8.72], [1.488, 6.24, 0.25], [1.998, 9.493, 1.995], [10.532, 0.063, 4.179], [3.879, 0.594, 6.316], [4.538, 4.17, 5.722], [8.08, 1.783, 3.001], [7.593, 9.377, 5.834]]}}, "run_times": ["melt and quench on the learned potential PET-MAD-S 1.6 (with VASP's single points, to correct its pressure), 6 runs (96 to 101 atoms): 6,429 to 9,370 s each on 4 vCPUs (AMD EPYC).", "r²SCAN+rVV10 relaxation in VASP, 6 runs (96 to 101 atoms): 229 to 1,396 s each on 16 vCPUs (AMD EPYC, Intel Xeon).", "r²SCAN response to a field in VASP, 4 runs (96 atoms): 1,296 to 2,192 s each on 16 vCPUs (AMD EPYC).", "r²SCAN+rVV10 force constants in VASP, 4 runs (96 atoms): 437 to 916 s each on 16 vCPUs (AMD EPYC, Intel Xeon).", "r²SCAN+rVV10 elastic constants in VASP, 5 runs (96 to 101 atoms): 882 to 1,302 s each on 16 vCPUs (AMD EPYC, Intel Xeon).", "HSE06 levels in VASP, 4 runs (96 atoms): 218 to 274 s each on 16 vCPUs (AMD EPYC, Intel Xeon).", "r²SCAN optical spectrum in VASP, 4 runs (96 atoms): 549 to 720 s each on 16 vCPUs (AMD EPYC, Intel Xeon).", "r²SCAN+rVV10 elastic constants in VASP, with no result: 809 s on 16 vCPUs (Intel Xeon)."]}